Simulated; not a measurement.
{"formula": "V2Fe3Ge", "space_group": "P6_3/mmc", "property": "electric field gradients and quadrupole couplings", "method": {"name": "r²SCAN", "program": "dft", "known_error": "In our tests on 74 crystals, none a known magnet or with a U, 83 quadrupole couplings lay typically 10% from the measured ones, but small ones can be far off, and in four salts with nearly degenerate d orbitals Fe's Mössbauer splittings were mostly 1.6 to 3 times too large."}, "notes": ["The gradients are for atoms at rest. Vzz is the tensor's principal value of largest size. A coupling is the size of eQVzz/h, for the isotope's tabulated quadrupole moment Q (Stone, IAEA, INDC(NDS)-0833, 2021).", "The gradients are those of the magnetic state, whose order, uneven filling of the orbitals or slight distortion can give a site a gradient or an asymmetry that the structure's symmetry forbids. Where it makes a site's atoms differ, the largest is given. An NQR line leaves out the hyperfine field of that order, which would split it.", "The remaining notes are on the crystal's structure and ground state.", "r²SCAN puts the magnetic metals Cr, Fe and Co too low in energy beside many of their compounds, so one that has been made can seem unstable, most of all where that element is among its competing phases.", "r²SCAN can give a metal moments that are too large, or that the real one lacks, and can choose the wrong order.", "r²SCAN's large moments on V made several metals' volumes over 5% too large in our tests."], "caution": "Some of these results are doubtful; see the notes after them.", "values": {"sites": {"V": {"Vzz_1e21_V_per_m2": -0.48, "asymmetry": 0.0, "Vzz_axis": "along c (towards a neighbouring V)", "isotope": "51V", "quadrupole_coupling_size_MHz": 0.606, "highest_NQR_line_MHz": 0.13}, "Fe": {"Vzz_1e21_V_per_m2": -7.61, "asymmetry": 0.1}, "Ge": {"Vzz_1e21_V_per_m2": -7.15, "asymmetry": 0.0, "isotope": "73Ge", "quadrupole_coupling_size_MHz": 33.9, "highest_NQR_line_MHz": 5.65}}}, "structure": {"cell": {"a": 4.737, "c": 7.975}, "sites": [["V", "4f", "1/3", "2/3", 0.0661], ["Fe", "6h", 0.8282, 0.6564, 0.25], ["Ge", "2a", 0, 0, 0]], "relaxed_in": "r²SCAN", "starting_structure": "a calculated one from the Alexandria database"}, "ground_state": {"method": "r²SCAN", "program": "dft", "energy_above_hull_meV_per_atom": 121, "magnetic_order": "antiferromagnetic"}, "notes_on_the_results": {"notes": ["By Löwdin's projections, V's d orbitals hold 3.92 electrons, and dxy + dx²−y² − (dxz + dyz)/2 − dz² is +0.06, with z along the axis of Vzz. These counts move charge from anions to cations, so they compare only between sites with like neighbours, and to about 0.03 electron. A positive imbalance makes Vzz more positive, but uneven p orbitals, which aren't counted, often outweigh it.", "At Fe and Ge, a coarser mesh of k-points may change the gradient by up to a quarter, or by 0.04 × 10²¹ V/m² where it is small."]}, "run_times": {"this_property": ["r²SCAN single point with electric field gradients, 2 runs (12 atoms, spin-polarised): 40 s (847 k-points) and 2.4 min (1,568 k-points) on 16 vCPUs.", "r²SCAN single point (12 atoms, 847 k-points, spin-polarised): 75 s on 16 vCPUs (Intel Xeon).", "Together these used 69 vCPU-minutes."]}}